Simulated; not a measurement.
{"formula": "TmNi2Ge2", "space_group": "I4/mmm", "property": "orbital make-up of the electronic states", "method": {"name": "r²SCAN, with Löwdin's projections of the states", "program": "our DFT code", "known_error": "In our tests on 61 crystals, our DFT code and VASP agreed within 0.05 eV on a centre and 1 point on a share nine times in ten, but another choice of orbitals often changes a share by 10 to 60% of itself, and typically moves a centre by 0.1 eV, or by 0.3 for an early metal's d and 0.7 for a metal's p."}, "notes": ["Our DFT code projects the states on free atoms' orbitals, made orthogonal by Löwdin's method, and our own script averages over energy, so counts and shares are approximate.", "A shell's centre is the mean energy of the middle 80% of its filled states, over all its element's atoms, and its marks are the means around their 10% and 90% points. Its count includes its share of the bonds, so a formally empty shell has one too.", "Energies are from the Fermi level, and states are counted down to −12 eV, or −17 for Tm 5d, Ge 4s and Ge 4p. A shell may have gaps between its marks, so its centre is a mean and needn't be a level. Weight in a distant band can pull a mark far out, and the centre too.", "Densities of states are of both spins, and are converged to about 5%, except beside narrow peaks and in dips. Those at the Fermi level are averaged over about 0.1 eV, so beside a steep edge they take in its tail.", "The rest of the states lies in shells that aren't named, such as most elements' outer s, or in no orbital, as between the atoms. Most metals' empty p shells aren't projected on, so their neighbours' counts and shares take in part of that weight.", "The d shell of Tm is wide enough to take in part of the neighbours' states, so its weight in the filled states and at the Fermi level can be too high.", "The remaining notes are on the crystal's structure and ground state.", "Tm is calculated as trivalent, with its 4f electrons held in the core, so their moment and levels are left out. Its PAW file is pslibrary's, regenerated with an added f projector that was set by agreement with VASP."], "values": {"filled_shells": {"Tm 5d": {"electrons_per_atom": 2.2, "centre_eV": -2.99, "lower_mark_eV": -8.9, "upper_mark_eV": -0.3}, "Ni 3d": {"electrons_per_atom": 8.9, "centre_eV": -2.14, "lower_mark_eV": -3.7, "upper_mark_eV": -0.8}, "Ge 4s": {"electrons_per_atom": 1.4, "centre_eV": -9.53, "lower_mark_eV": -11.3, "upper_mark_eV": -5.1}, "Ge 4p": {"electrons_per_atom": 3.1, "centre_eV": -3.77, "lower_mark_eV": -6.7, "upper_mark_eV": -1.2}}, "states_at_the_fermi_level_per_eV_per_atom": 0.59, "mean_states_per_eV_per_atom_in_ranges_from_the_fermi_level": {"−1.5 to 0 eV": 0.73, "−0.3 to 0 eV": 0.72, "0 to 0.3 eV": 0.49, "0 to 1.5 eV": 0.33}, "shares_at_the_fermi_level_percent": {"Ni 3d": 50, "Tm 5d": 22, "Ge 4p": 21, "Ge 4s": 3, "the rest": 5}, "states_at_the_fermi_level_per_eV_per_atom_of_its_element": {"Tm 5d": 0.64, "Ni 3d": 0.75, "Ge 4s": 0.038, "Ge 4p": 0.31}}, "structure": {"cell": {"a": 4.008, "c": 9.662}, "sites": [["Tm", "2a", 0, 0, 0], ["Ni", "4d", 0, 0.5, 0.25], ["Ge", "4e", 0, 0, 0.3719]], "relaxed_in": "r²SCAN", "starting_structure": "a calculated one from the Materials Project"}, "ground_state": {"method": "r²SCAN", "program": "our DFT code", "energy_above_hull_meV_per_atom": 0, "magnetic_order_without_4f_moments": "none"}, "notes_on_the_results": {"notes": ["Within 1.5 eV of the Fermi level the density of states, per eV and atom and averaged over about 0.1 eV, is highest (1.20) at the lower end of that range. Within 1.5 eV of the Fermi level it is lowest (0.15) at the upper end of that range."]}, "run_times": {"this_property": ["Our DFT code, r²SCAN single point with density of states (5 atoms, 10×10×10 k-mesh, 18×18×18 k-mesh for the density of states): 32 s on 4 vCPUs (AMD EPYC)."]}}